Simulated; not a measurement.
{"formula": "MgZn3Se4", "space_group": "P-43m", "property": "a dopant's or impurity's charge states, levels and formation energy", "of": {"defect": "C on Zn's site"}, "series": ["Guests on Zn's site in MgZn3Se4 (P-43m)", "C on Zn's site in different crystals"], "results": {"r²SCAN": {"method": {"name": "r²SCAN supercell at one k-point, searched from several starting structures in PBEsol, corrected for its size, and set against HSE06's band edges, with the energies of the states that are stable or nearly so from a larger supercell of 96 atoms", "program": "VASP 6.6.1 for the supercells and the alignment of the band edges, and our DFT code for the host's permittivities, gap in HSE06 and competing phases, with our own scripts for the search, the relaxations and the size correction", "known_error": "As it's run here, against 16 measured levels of s and p elements on a site (12 in Si or Ge), this method was 0.09 eV off on average, or 7% of the gap (34% at worst), where guessing mid-gap is 31% off. That passed our mark. It gave no value for 2 more. The tests of the method as it's run here weren't blind: the calculation, and our rules for which values count, were refined after results on those cases had been seen, though nothing was fitted to them. Formation energies were checked only for 8 interstitial 3d metals in Si, and were 0.43 eV (16%) from measured ones on average, and mostly too low.", "formation_energies": "They are VASP's, all raised by 0.03 eV, which is our DFT code's difference from it on single points at a charge of +1, each with its own elements. That is because VASP's PAW files here are lighter."}, "values": {"host_band_gap_in_HSE06_eV": 2.64, "stable_charges": [2, 1, 0, -1, -2, -3], "transition_levels": [{"charges": "+2/+1", "above_valence_band_eV": 0.82, "below_conduction_band_eV": 1.82}, {"charges": "+1/0", "above_valence_band_eV": 1.38, "below_conduction_band_eV": 1.26}, {"charges": "0/-1", "above_valence_band_eV": 1.88, "below_conduction_band_eV": 0.76}, {"charges": "-1/-2", "above_valence_band_eV": 2.44, "below_conduction_band_eV": 0.2}, {"charges": "-2/-3", "above_valence_band_eV": 2.6, "below_conduction_band_eV": 0.04}], "formation_energy_with_fermi_level_at_valence_band_top_eV": {"+2": 2.93, "+1": 3.75, "0": 5.13, "-1": 7.0, "-2": 9.44, "-3": 12.04, "-4": 15.32}, "formation_energy_with_fermi_level_in_mid_gap_eV": 5.07, "growth_for_these_energies": {"favours_the_defect": "most", "chemical_potentials_from_elements_at_0_K_eV": {"C": 0.0, "Zn": -1.67}, "in_equilibrium_with": ["the phases into which the crystal would decompose, in its place", "elemental C", "solid ZnSe from the Materials Project", "solid MgSe₂ from the Materials Project", "solid MgSe from the Materials Project"]}, "unpaired_electrons": {"+2": 0, "+1": 1, "0": 0, "-1": 1, "-2": 2, "-3": 1}, "capture_of_a_carrier": {"charge_before": 0, "captures": "hole", "zero_phonon_line_eV": 1.38, "relaxation_energy_eV": 0.56, "mean_phonon_energy_meV": 19, "huang_rhys_factor": 30.1, "classical_barrier_to_nonradiative_capture_eV": 0.29, "emission_peak_if_radiative_eV": 0.81, "emission_width_at_300_K_eV": 0.41}}, "bader_charges": {"method": "Bader's partition of r²SCAN's density in our DFT code, on VASP's structures and spins, in units of e. They are usually much smaller than formal charges.", "by_the_cell's_charge": {"+2": {"guest": -0.39, "atom_that_it_replaces": 0.84, "nearest_neighbours": [{"element": "Se", "count": 4, "mean_charge": -0.48, "in_the_perfect_crystal": -1.04}]}, "+1": {"guest": -0.41, "atom_that_it_replaces": 0.84, "nearest_neighbours": [{"element": "Se", "count": 3, "mean_charge": -0.47, "in_the_perfect_crystal": -1.04}]}, "0": {"guest": -0.13, "atom_that_it_replaces": 0.84, "nearest_neighbours": [{"element": "Se", "count": 4, "mean_charge": -0.79, "in_the_perfect_crystal": -1.04}]}, "−1": {"guest": -0.7, "atom_that_it_replaces": 0.84, "nearest_neighbours": [{"element": "Mg", "count": 1, "mean_charge": 1.66, "in_the_perfect_crystal": 1.64}, {"element": "Se", "count": 2, "mean_charge": -0.59, "in_the_perfect_crystal": -1.04}]}, "−2": {"guest": -1.02, "atom_that_it_replaces": 0.84, "nearest_neighbours": [{"element": "Mg", "count": 1, "mean_charge": 1.65, "in_the_perfect_crystal": 1.64}, {"element": "Zn", "count": 1, "mean_charge": 0.86, "in_the_perfect_crystal": 0.84}, {"element": "Se", "count": 1, "mean_charge": -0.38, "in_the_perfect_crystal": -1.04}]}, "−3": {"guest": -1.42, "atom_that_it_replaces": 0.84, "nearest_neighbours": [{"element": "Mg", "count": 2, "mean_charge": 1.64, "in_the_perfect_crystal": 1.64}, {"element": "Zn", "count": 1, "mean_charge": 0.81, "in_the_perfect_crystal": 0.84}, {"element": "Se", "count": 1, "mean_charge": -0.5, "in_the_perfect_crystal": -1.04}]}}}, "second_code": {"method": "Our DFT code repeated the stable states in r²SCAN as single points on VASP's structures and spins, with its own PAW files and its own energies of the elements. It then searched each for a lower electronic state, with the spin free and the atoms held. The structures, the band edges, any change in a larger supercell and any hydrogen-like estimate are taken from the first calculation, so those aren't checked.", "levels_above_valence_band": {"(+2/+1)": {"VASP_eV": 0.82, "dft_eV": 0.85, "difference_as_percent_of_the_gap": 1.0}, "(+1/0)": {"VASP_eV": 1.38, "dft_eV": 1.39, "difference_as_percent_of_the_gap": 0.4}, "(0/−1)": {"VASP_eV": 1.88, "dft_eV": 1.88, "difference_as_percent_of_the_gap": 0.0}, "(−1/−2)": {"VASP_eV": 2.44, "dft_eV": 2.43, "difference_as_percent_of_the_gap": -0.2}, "(−2/−3)": {"VASP_eV": 2.6, "dft_eV": 2.58, "difference_as_percent_of_the_gap": -0.6}}, "formation_energy_from_the_elements_in_mid_gap": {"VASP_eV": 6.71, "dft_eV": 6.74, "difference_as_percent": 0.4}, "search_by_charge": {"+2": "It found no state more than 0.05 eV lower.", "+1": "It found no state more than 0.05 eV lower.", "0": "It found no state more than 0.05 eV lower.", "−1": "It found no state more than 0.05 eV lower.", "−2": "It found no state more than 0.05 eV lower.", "−3": "It found no state more than 0.05 eV lower."}}, "g0w0": {"method": "Our DFT code ran G₀W₀ from r²SCAN, without spin–orbit coupling, on the host's own cell, with a k-mesh of 3×3×3, and on the defect's closed shells, with the supercell's 48 sites and one k-point. A closed shell's quasiparticle gives the level with the atoms held, and our own code corrects that for the cell's size, taking its charge as a point. VASP's energy of the relaxation that follows is added where an electron leaves, and subtracted where one arrives. A level that takes several electrons at once is the mean of its steps. These levels weren't converged in the cell's size or checked against measurements, and a d or f level can depend strongly on the functional from which G₀W₀ starts.", "host's_gap_eV": 3.07, "levels": {"(+2/+1)": {"r²SCAN's_level_as_percent_of_HSE06's_gap": 31, "G₀W₀'s_level_above_its_valence_band_eV": 1.24, "as_percent_of_its_gap": 40, "steps": [{"from_charge": 2, "to_charge": 1, "G₀W₀'s_level_with_the_atoms_held_eV": 1.94, "r²SCAN's_relaxation_energy_eV": 0.67, "change_in_a_larger_supercell_eV": -0.03}]}, "(+1/0)": {"r²SCAN's_level_as_percent_of_HSE06's_gap": 52, "G₀W₀'s_level_above_its_valence_band_eV": 1.64, "as_percent_of_its_gap": 54, "steps": [{"from_charge": 0, "to_charge": 1, "G₀W₀'s_level_with_the_atoms_held_eV": 1.09, "r²SCAN's_relaxation_energy_eV": 0.56, "change_in_a_larger_supercell_eV": -0.01}]}, "(0/−1)": {"r²SCAN's_level_as_percent_of_HSE06's_gap": 71, "G₀W₀'s_level_above_its_valence_band_eV": 2.29, "as_percent_of_its_gap": 75, "steps": [{"from_charge": 0, "to_charge": -1, "G₀W₀'s_level_with_the_atoms_held_eV": 3.85, "r²SCAN's_relaxation_energy_eV": 1.64, "change_in_a_larger_supercell_eV": 0.08}]}}}}, "HSE06": {"method": {"name": "HSE06 supercell at one k-point, with the atoms relaxed from where r²SCAN left them after a search in PBEsol, and corrected for its size, with r²SCAN's changes of energy in a larger supercell of 96 atoms", "program": "Our DFT code, after the semilocal runs in VASP 6.6.1, with our own scripts for the search, the relaxations and the size correction", "known_error": "As it's run here, against 18 measured levels of s and p elements on a site (13 in Si or Ge), this method was 0.08 eV off on average, or 9% of the gap (36% at worst), and mostly too high, where guessing mid-gap is 32% off. That passed our mark. The tests of the method as it's run here weren't blind: the calculation, and our rules for which values count, were refined after results on those cases had been seen, though nothing was fitted to them."}, "values": {"host_band_gap_eV": 2.64, "stable_charges": [2, 1, 0, -1, -3], "further_charges_may_be_stable": true, "transition_levels": [{"charges": "+2/+1", "above_valence_band_eV": 0.99, "below_conduction_band_eV": 1.64}, {"charges": "+1/0", "above_valence_band_eV": 1.69, "below_conduction_band_eV": 0.95}, {"charges": "0/-1", "above_valence_band_eV": 1.82, "below_conduction_band_eV": 0.82}, {"charges": "-1/-3", "above_valence_band_eV": 2.58, "below_conduction_band_eV": 0.06}], "capture_of_a_carrier": {"charge_before": 2, "captures": "electron", "zero_phonon_line_eV": 1.64, "relaxation_energy_eV": 0.77, "mean_phonon_energy_meV": 20, "huang_rhys_factor": 38.8, "classical_barrier_to_nonradiative_capture_eV": 0.25, "emission_peak_if_radiative_eV": 0.87, "emission_width_at_300_K_eV": 0.48}}}, "DD-RSH-CAM": {"method": {"name": "DD-RSH-CAM supercell at one k-point, with the atoms relaxed from where r²SCAN left them after a search in PBEsol, and corrected for its size, with r²SCAN's changes of energy in a larger supercell of 96 atoms", "program": "Our DFT code, after the semilocal runs in VASP 6.6.1, with our own scripts for the search, the relaxations and the size correction", "known_error": "As it's run here, against 16 measured levels of s and p elements on a site (13 in Si or Ge), this method was 0.10 eV off on average, or 10% of the gap (42% at worst), and mostly too high, where guessing mid-gap is 31% off. That passed our mark. It gave no value for 2 more. The tests of the method as it's run here weren't blind: the calculation, and our rules for which values count, were refined after results on those cases had been seen, though nothing was fitted to them."}, "values": {"host_band_gap_eV": 3.37, "stable_charges": [2, 1, 0, -1, -3], "further_charges_may_be_stable": true, "transition_levels": [{"charges": "+2/+1", "above_valence_band_eV": 1.32, "below_conduction_band_eV": 2.05}, {"charges": "+1/0", "above_valence_band_eV": 2.06, "below_conduction_band_eV": 1.32}, {"charges": "0/-1", "above_valence_band_eV": 2.24, "below_conduction_band_eV": 1.13}, {"charges": "-1/-3", "above_valence_band_eV": 3.07, "below_conduction_band_eV": 0.3}], "capture_of_a_carrier": {"charge_before": 2, "captures": "electron", "zero_phonon_line_eV": 2.05, "relaxation_energy_eV": 0.83, "mean_phonon_energy_meV": 21, "huang_rhys_factor": 39.1, "classical_barrier_to_nonradiative_capture_eV": 0.44, "emission_peak_if_radiative_eV": 1.22, "emission_width_at_300_K_eV": 0.5}}}}, "agreement": "The functionals r²SCAN, HSE06 and DD-RSH-CAM agree that this defect can turn positive (a donor level) or negative (an acceptor level), but not on its charges: in r²SCAN it is stable at a charge of +2, +1, 0, −1, −2 and −3; in HSE06 and DD-RSH-CAM at +2, +1, 0, −1 and −3. A level counts here however deep it is, and needn't dope the crystal. Further charges may be stable in HSE06 and DD-RSH-CAM. Of the levels that can be compared, (+1/0) differs most: r²SCAN, HSE06 and DD-RSH-CAM put it 52%, 64% and 61% of the way up their gaps, and differ by 12% of the gap. These results aren't independent: the hybrids start from r²SCAN's structures and spins, or from each other's, and try no other charge, and r²SCAN takes HSE06's band edges.", "formation_energy_from_the_elements_in_mid_gap": {"about": "The guest comes from its element at 0 K, and any atom that it replaces returns to its own, so no compound limits their chemical potentials. The Fermi level is in the middle of HSE06's gap, and each method has its own lowest charge there. The elements have r²SCAN's structures and magnetic orders in each method, but for weak moments and moves worth under 0.05 eV, and any change that r²SCAN found in a larger supercell is added in each. Unless it's noted otherwise, the r²SCAN and rev-vdW-DF2 values are VASP's, shifted by our DFT code's difference from it on single points in r²SCAN. The HSE06 value comes from the same code and supercells as its levels, with no dispersion forces. The rev-vdW-DF2 value comes from single points in VASP on r²SCAN's structures and spins, at each charge within 0.5 eV of the lowest in r²SCAN. HSE06's and rev-vdW-DF2's formation energies haven't been checked against measurements. The charge in mid-gap is +1 in r²SCAN, +1 in HSE06, 0 in rev-vdW-DF2.", "r²SCAN": {"program": "VASP, shifted towards our DFT code", "charge": 1, "energy_eV": 6.74}, "HSE06": {"program": "our DFT code", "charge": 1, "energy_eV": 6.77, "by_charge_with_fermi_level_at_valence_band_top_eV": {"+2": 4.46, "+1": 5.45, "0": 7.14, "−1": 8.96, "−3": 14.11}}, "rev-vdW-DF2": {"program": "VASP, shifted towards our DFT code", "charge": 0, "energy_eV": 6.11}, "agreement": {"on_the_sign": "they agree", "spread_eV": 0.66, "spread_as_percent_of_the_mean_size": 10}}, "explaining_quantities": {"about": "These are for the first supercell, and the charges that came out stable, except those whose energy is only an estimate. Each functional relaxes from the last one's structure, and stops once it's predicted to gain under 8 meV more (16 in r²SCAN, after its first step), so distances may be a few hundredths of an Å off its own minimum, or still the last one's. One k-point can split bonds that should be equal, by as much as 6% for a soft centre in a narrow gap, and so a splitting of that size doesn't show a real distortion. A guest's move off its site may be false too. Orbitals are Kohn–Sham ones at the supercell's one k-point, which misses the band edges, and count from that functional's own valence-band top with no correction for the cell's charge, so they aren't transition levels. The nearest atoms needn't all be bonded.", "host_band_edges_on_r²SCAN's_structure_with_the_mean_potentials_aligned": {"r²SCAN": {"valence_band_top_eV": 0.0, "conduction_band_bottom_eV": 2.13}, "HSE06": {"valence_band_top_eV": -0.35, "conduction_band_bottom_eV": 2.29}}, "host_static_permittivity_in_r²SCAN_principal_values": [8.8, 8.8, 8.8], "r²SCAN": {"moments_and_shares": "within VASP's atomic spheres", "nearest_atoms_of_the_replaced_atom_Å": {"Se": [2.46, 2.46, 2.47, 2.47]}, "by_charge": {"+2": {"no_atom_moved_in_this_functional": true, "nearest_atoms_Å": {"Se": [2.05, 2.06, 2.06, 2.06]}, "guest_off_its_site_Å": 0.04, "largest_move_of_a_host_atom_Å": 0.43, "the_cell's_moment_μB": 0, "highest_filled_orbital": {"eV": -0.49, "percent_on_the_guest": 0}, "lowest_empty_orbital": {"eV": 1.43, "percent_on_the_guest": 25}}, "+1": {"nearest_atoms_Å": {"Se": [1.98, 1.99, 2.0, 2.86]}, "guest_off_its_site_Å": 0.44, "largest_move_of_a_host_atom_Å": 0.4, "the_cell's_moment_μB": 1, "moment_on_the_guest_μB": 0.4, "highest_filled_orbital": {"eV": 0.64, "percent_on_the_guest": 32}, "lowest_empty_orbital": {"eV": 2.04, "percent_on_the_guest": 32}}, "0": {"no_atom_moved_in_this_functional": true, "nearest_atoms_Å": {"Se": [2.3, 2.3, 2.3, 2.32]}, "guest_off_its_site_Å": 0.01, "largest_move_of_a_host_atom_Å": 0.17, "the_cell's_moment_μB": 0, "highest_filled_orbital": {"eV": 0.87, "percent_on_the_guest": 19}, "lowest_empty_orbital": {"eV": 2.82, "percent_on_the_guest": 41}}, "-1": {"nearest_atoms_Å": {"Se": [1.97, 1.97], "Mg": [2.24], "Zn": [2.95]}, "guest_off_its_site_Å": 1.58, "largest_move_of_a_host_atom_Å": 1.09, "the_cell's_moment_μB": 1, "moment_on_the_guest_μB": 0.44, "highest_filled_orbital": {"eV": 1.05, "percent_on_the_guest": 44}, "lowest_empty_orbital": {"eV": 3.05, "percent_on_the_guest": 26}}, "-2": {"nearest_atoms_Å": {"Se": [1.83], "Zn": [2.03], "Mg": [2.13, 3.15]}, "guest_off_its_site_Å": 2.16, "largest_move_of_a_host_atom_Å": 3.69, "the_cell's_moment_μB": 2, "moment_on_the_guest_μB": 0.63, "highest_filled_orbital": {"eV": 0.75, "percent_on_the_guest": 43}, "lowest_empty_orbital": {"eV": 1.72, "percent_on_the_guest": 27}}, "-3": {"nearest_atoms_Å": {"Se": [1.89], "Zn": [1.98], "Mg": [2.13, 2.24]}, "guest_off_its_site_Å": 2.4, "largest_move_of_a_host_atom_Å": 3.82, "the_cell's_moment_μB": 1, "moment_on_the_guest_μB": 0.31, "highest_filled_orbital": {"eV": 0.94, "percent_on_the_guest": 24}, "lowest_empty_orbital": {"eV": 2.16, "percent_on_the_guest": 38}}}}, "HSE06": {"moments_and_shares": "Hirshfeld's and Voronoi's, in our DFT code", "nearest_atoms_of_the_replaced_atom_Å": {"Se": [2.47, 2.47, 2.47, 2.47]}, "by_charge": {"+2": {"nearest_atoms_Å": {"Se": [2.04, 2.04, 2.04, 2.04]}, "guest_off_its_site_Å": 0.04, "largest_move_of_a_host_atom_Å": 0.45, "the_cell's_moment_μB": 0, "highest_filled_orbital": {"eV": -0.5, "percent_on_the_guest": 0}, "lowest_empty_orbital": {"eV": 2.27, "percent_on_the_guest": 17}}, "+1": {"nearest_atoms_Å": {"Se": [1.94, 1.95, 1.96, 2.93]}, "guest_off_its_site_Å": 0.53, "largest_move_of_a_host_atom_Å": 0.42, "the_cell's_moment_μB": 1, "moment_on_the_guest_μB": 0.55, "highest_filled_orbital": {"eV": 0.64, "percent_on_the_guest": 31}, "lowest_empty_orbital": {"eV": 2.71, "percent_on_the_guest": 42}}, "0": {"no_atom_moved_in_this_functional": true, "nearest_atoms_Å": {"Se": [2.3, 2.3, 2.3, 2.32]}, "guest_off_its_site_Å": 0.01, "largest_move_of_a_host_atom_Å": 0.17, "the_cell's_moment_μB": 0, "highest_filled_orbital": {"eV": 1.02, "percent_on_the_guest": 16}, "lowest_empty_orbital": {"eV": 3.42, "percent_on_the_guest": 35}}, "-1": {"nearest_atoms_Å": {"Se": [1.96, 1.97], "Mg": [2.24], "Zn": [2.95]}, "guest_off_its_site_Å": 1.57, "largest_move_of_a_host_atom_Å": 1.11, "the_cell's_moment_μB": 1, "moment_on_the_guest_μB": 0.64, "highest_filled_orbital": {"eV": 1.05, "percent_on_the_guest": 42}, "lowest_empty_orbital": {"eV": 3.57, "percent_on_the_guest": 46}}, "-3": {"nearest_atoms_Å": {"Se": [1.88], "Zn": [1.99], "Mg": [2.13, 2.24]}, "guest_off_its_site_Å": 2.4, "largest_move_of_a_host_atom_Å": 3.81, "the_cell's_moment_μB": 1, "moment_on_the_guest_μB": 0.48, "highest_filled_orbital": {"eV": 0.96, "percent_on_the_guest": 27}, "lowest_empty_orbital": {"eV": 2.75, "percent_on_the_guest": 39}}}}, "DD-RSH-CAM": {"moments_and_shares": "Hirshfeld's and Voronoi's, in our DFT code", "nearest_atoms_of_the_replaced_atom_Å": {"Se": [2.47, 2.47, 2.47, 2.47]}, "by_charge": {"+2": {"nearest_atoms_Å": {"Se": [2.01, 2.01, 2.01, 2.02]}, "guest_off_its_site_Å": 0.04, "largest_move_of_a_host_atom_Å": 0.48, "the_cell's_moment_μB": 0, "highest_filled_orbital": {"eV": -0.49, "percent_on_the_guest": 0}, "lowest_empty_orbital": {"eV": 2.88, "percent_on_the_guest": 16}}, "+1": {"nearest_atoms_Å": {"Se": [1.94, 1.94, 1.95, 2.88]}, "guest_off_its_site_Å": 0.5, "largest_move_of_a_host_atom_Å": 0.44, "the_cell's_moment_μB": 1, "moment_on_the_guest_μB": 0.56, "highest_filled_orbital": {"eV": 0.62, "percent_on_the_guest": 28}, "lowest_empty_orbital": {"eV": 3.38, "percent_on_the_guest": 36}}, "0": {"nearest_atoms_Å": {"Se": [2.28, 2.28, 2.28, 2.3]}, "guest_off_its_site_Å": 0.01, "largest_move_of_a_host_atom_Å": 0.19, "the_cell's_moment_μB": 0, "highest_filled_orbital": {"eV": 1.15, "percent_on_the_guest": 15}, "lowest_empty_orbital": {"eV": 4.12, "percent_on_the_guest": 32}}, "-1": {"nearest_atoms_Å": {"Se": [1.96, 1.97], "Mg": [2.24], "Zn": [2.94]}, "guest_off_its_site_Å": 1.57, "largest_move_of_a_host_atom_Å": 1.09, "the_cell's_moment_μB": 1, "moment_on_the_guest_μB": 0.66, "highest_filled_orbital": {"eV": 1.06, "percent_on_the_guest": 36}, "lowest_empty_orbital": {"eV": 4.3, "percent_on_the_guest": 42}}, "-3": {"nearest_atoms_Å": {"Se": [1.88], "Zn": [2.0], "Mg": [2.12, 2.24]}, "guest_off_its_site_Å": 2.39, "largest_move_of_a_host_atom_Å": 3.81, "the_cell's_moment_μB": 1, "moment_on_the_guest_μB": 0.51, "highest_filled_orbital": {"eV": 1.14, "percent_on_the_guest": 28}, "lowest_empty_orbital": {"eV": 3.47, "percent_on_the_guest": 38}}}}}, "structure": {"host": {"relaxed_in": "r²SCAN", "relaxed_by": "our DFT code", "cell": {"a": 5.738}, "sites": [["Mg", "1a", 0, 0, 0], ["Zn", "3c", 0, 0.5, 0.5], ["Se", "4e", 0.2562, 0.2562, 0.2562]], "starting_structure": "an ordered model of a disordered alloy, made by putting other elements into a structure from the Materials Project or the Crystallography Open Database and relaxing it with the learned potential PET-OMat"}, "defect_in_r²SCAN": {"supercell_vectors_Å": [[-5.738, -5.738, 5.738], [-5.738, 5.738, 5.738], [-5.738, 0.0, -11.475]], "the_16_nearest_atoms_from_the_guest_by_charge_Å": {"+2": [["Se", -1.23, -1.16, 1.16], ["Se", -1.21, 1.17, -1.18], ["Se", 1.23, -1.16, -1.17], ["Se", 1.21, 1.18, 1.18], ["Mg", 0.05, -2.82, 2.82], ["Mg", -0.05, -2.82, -2.83], ["Mg", 0.07, 2.81, -2.86], ["Mg", -0.07, 2.81, 2.86], ["Zn", 2.85, 2.83, -0.11], ["Zn", -2.85, 2.83, 0.11], ["Zn", 2.82, -2.87, 0.14], ["Zn", -2.82, -2.87, -0.15], ["Zn", 2.84, -0.13, 2.87], ["Zn", -2.84, 0.12, 2.88], ["Zn", 2.84, 0.12, -2.88], ["Zn", -2.85, -0.13, -2.89]], "+1": [["Se", -1.05, -1.34, 1.01], ["Se", -1.05, 1.02, -1.34], ["Se", 1.43, 1.0, 0.99], ["Se", 1.75, -1.59, -1.62], ["Zn", -2.57, -0.12, 2.66], ["Zn", -2.61, 2.64, -0.13], ["Mg", 0.21, 2.62, 2.65], ["Mg", 0.35, 2.55, -3.05], ["Mg", 0.33, -3.04, 2.57], ["Zn", -2.58, -0.35, -3.07], ["Zn", -2.58, -3.1, -0.35], ["Zn", 3.09, 2.6, -0.35], ["Zn", 3.1, -0.38, 2.64], ["Mg", 0.34, -3.06, -3.07], ["Se", -4.03, 1.15, 1.17], ["Zn", 3.11, -3.06, -0.28]], "0": [["Se", -1.37, 1.3, -1.31], ["Se", -1.38, -1.31, 1.29], ["Se", 1.38, -1.31, -1.3], ["Se", 1.39, 1.32, 1.31], ["Mg", 0.0, -2.82, 2.83], ["Zn", -2.83, 2.82, 0.0], ["Zn", -2.83, 0.0, 2.83], ["Mg", 0.01, -2.82, -2.84], ["Mg", 0.01, 2.83, -2.83], ["Mg", 0.01, 2.84, 2.83], ["Zn", 2.85, 0.0, 2.82], ["Zn", 2.85, 2.83, -0.01], ["Zn", 2.84, 0.0, -2.84], ["Zn", -2.83, -0.01, -2.85], ["Zn", 2.84, -2.85, 0.0], ["Zn", -2.84, -2.86, -0.01]], "-1": [["Se", -0.43, 1.86, -0.5], ["Se", -0.39, -0.54, 1.86], ["Mg", 0.86, -1.47, -1.46], ["Zn", -1.83, 0.66, -2.22], ["Zn", -1.82, -2.27, 0.73], ["Se", 3.03, -0.62, -0.63], ["Se", -3.18, -0.72, -0.66], ["Se", -0.31, -0.69, -3.61], ["Se", -0.28, -3.63, -0.63], ["Se", 2.74, 2.04, 1.98], ["Zn", -1.76, 0.84, 3.5], ["Zn", -1.77, 3.51, 0.92], ["Mg", 1.23, 3.36, -1.99], ["Mg", 1.32, -2.03, 3.32], ["Se", -3.3, 2.27, 2.31], ["Zn", -4.52, 0.72, 0.85]], "-2": [["Se", 0.56, -0.04, 1.74], ["Zn", 1.3, 1.23, -0.96], ["Mg", -1.33, -1.42, -0.86], ["Mg", -1.4, 1.4, 2.45], ["Se", 0.01, 2.74, -2.25], ["Se", 3.0, -0.22, -2.02], ["Se", -2.81, -0.04, -2.29], ["Se", 0.27, -3.06, -2.06], ["Zn", 1.85, -1.89, 2.67], ["Se", -2.71, 2.68, 0.73], ["Se", 2.87, 2.66, 0.75], ["Se", -2.72, -2.94, 0.76], ["Zn", 1.63, -1.62, -3.58], ["Zn", -1.22, 4.08, -0.7], ["Zn", -4.12, 1.18, -0.72], ["Se", 2.99, -3.03, 0.85]], "-3": [["Se", 1.25, -0.22, 1.4], ["Zn", 1.1, 1.21, -1.12], ["Mg", -1.22, -1.51, -0.89], ["Mg", -1.11, 0.95, 1.7], ["Se", -2.69, 2.51, 0.45], ["Se", 2.94, -0.4, -2.22], ["Se", -2.76, -0.34, -2.49], ["Se", 0.0, 2.65, -2.63], ["Zn", 1.83, -2.22, 2.47], ["Se", 2.88, 2.6, 0.39], ["Se", 0.27, -3.23, -2.26], ["Se", -2.72, -3.18, 0.47], ["Zn", -1.25, 3.9, -1.01], ["Se", 0.14, 2.5, 3.46], ["Se", -2.65, -0.37, 3.33], ["Zn", -4.07, 0.99, -1.0]]}}}, "notes": {"on all the methods": ["Charges from +2 to −4 were calculated, in a supercell of 48 atoms whose images lie 9.9 Å apart. There, at one mean-value k-point, away from Γ, VASP relaxed 90 defect structures with PBEsol, and then, with r²SCAN, the best at each charge that the defect held. A relaxation stops, often at its first step in the second functional, once it is predicted to gain under 4 meV more in the first or 8 meV in the second (16 after its first step), and that gain is counted. One that runs out of steps may have up to 50 meV left. The size correction (after Kumagai and Oba) uses a static permittivity of 8.8. Of the structures in PBEsol, 48 began from random distortions, at charges of +2, +1, 0, −1, −2 and −3. Where PBEsol left other forms near the best there, the lowest few were relaxed in r²SCAN too. Last, nine in PBEsol began from the best structure of a nearby charge. That stage, with its finds carried to nearby charges, lowered the first supercell's own state by 0.18 eV at +1, 0.10 eV at −1, 0.49 eV at −2, 0.59 eV at −3 and 2.21 eV at −4. Since the first supercell's size can decide between close structures, three more of them, at charges of 0 and −3, were relaxed in r²SCAN in a larger one too. No clearly lower state came of that.", "Only the nearest neighbours are listed, so longer bonds may be left out.", "Every value leaves out spin–orbit coupling, which in r²SCAN narrows the host's gap by 0.12 eV (6%).", "The host was relaxed with its symmetry kept. On a coarser k-mesh that both codes took, VASP's gap with the supercell's PAW files differs from our DFT code's in HSE06 by −0.017 eV (−0.7%), and in DD-RSH-CAM by −0.040 eV (−1.2%).", "DD-RSH-CAM's share of exact exchange comes from the electronic permittivity in r²SCAN, and wasn't made self-consistent. Fitted to the screening in the random-phase approximation on r²SCAN's bands, its inverse range is 1.21 Å⁻¹.", "The search can still miss a lower structure. In 91 settled defects of a random sample, twelve further random starting structures at each charge that they held lowered the least energy at some Fermi level by over 0.1 eV in 11, in r²SCAN's first supercell. The median of those falls was 0.4 eV (17% of the gap), and the largest 1.9 eV. Counting unstable charges too, 27 of 424 states fell by over 0.1 eV. This record's values include no such further random structures.", "At a charge of +1, −1 and −2, the stage with random starts replaced the search's earlier state, for a gain of under 0.5 eV. That earlier state didn't go on to any larger supercell or hybrid, where it could be the lower. ", "To scale any error here, 0.1 eV is 3.8% of this crystal's gap in HSE06. The tests and other runs of ours that the methods' notes cite mostly used earlier builds of the programs."], "on r²SCAN": ["Aligned by the mean electrostatic potential, HSE06's valence-band top lies 0.35 eV below r²SCAN's, and its conduction-band bottom 0.17 eV above r²SCAN's, whose gap is 2.13 eV with the supercell's settings. Unless it is said below, a deep level stays put while those edges move, so its depth changes by that edge's shift.", "With r²SCAN, VASP also relaxed the states that are stable or nearly so in a larger supercell, of 96 atoms whose images lie 14.1 Å apart, and corrected them likewise. That changed their energies by 0.00 eV at +2, −0.03 eV at +1, −0.04 eV at 0, +0.05 eV at −1, +0.06 eV at −2 and +0.32 eV at −3. The results include those changes, while the structures and the relaxation that follows a capture are the first cell's. Any other charge takes the change of the nearest one that was repeated. Counting from the valence-band top, the first cell alone gave (+2/+1) at 0.85 eV; (+1/0) at 1.39 eV; (0/−1) at 1.79 eV; (−1/−3) at 2.38 eV. A still larger cell might move (−2/−3) by up to as much again, either way.", "At a charge of +2, it has 4 Se at 2.06 Å, where Zn had 4 Se at 2.46 Å. At a charge of +1, with one unpaired electron and 67% of the atoms' spin on one C, it has 3 Se at 1.99 Å, where Zn had 4 Se at 2.46 Å (of which 1 Se is now 2.86 Å away), and lies 0.4 Å off the site. At a charge of 0, it has 4 Se at 2.30 to 2.32 Å, where Zn had 4 Se at 2.46 Å. At a charge of −1, with one unpaired electron and 81% of the atoms' spin on one C, it has 2 Se at 1.97 Å and 1 Mg at 2.24 Å, where Zn had 4 Se at 2.46 Å (of which 2 Se are now 3.15 to 3.95 Å away), and lies 1.6 Å off the site, and one Mg atom has moved 1.1 Å towards the defect's site. At a charge of −2, with two unpaired electrons and 54% of the atoms' spin on one C, it has 1 Se at 1.83 Å, 1 Zn at 2.03 Å and 1 Mg at 2.13 Å, where Zn had 4 Se at 2.46 Å (of which 3 Se are now 3.63 to 4.07 Å away), and lies 2.2 Å off the site, and one Mg atom has moved 3.7 Å towards the defect's site.", "At a charge of −4 it or the atoms near it can rearrange, but the best such structure that was found misses being stable by 0.64 eV where it comes nearest: it has 1 Zn at 1.92 Å, 1 Se at 1.96 Å and 2 Mg at 2.07 to 2.10 Å, where Zn had 4 Se at 2.46 Å (of which 3 Se are now 3.72 to 4.19 Å away), and lies 2.4 Å off the site, and one Mg atom has moved 3.8 Å towards the defect's site.", "These energies put the crystal 14 meV per atom above its competing phases of other formulas, which is within the functional's error, so it is taken as level with them, which narrows the chemical potentials' range or fixes them.", "At a charge of 0 the defect can capture a hole from the valence-band top, which frees 1.38 eV. The atoms then move, by 5.6 amu^½ Å in mass-weighted distance, and give 0.56 eV to phonons, so the emission peaks at 0.81 eV. Of that relaxation, 0.14 eV is the correction for the cell's size, mostly for the ions' polarisation beyond it. The motion and its forces are only those within the cell. By the forces that set off that motion, the phonons' mean energy is 19 meV, and so the Huang–Rhys factor is 30. That makes the band 0.24 eV wide at half its height in the cold, and 0.41 eV at 300 K. The two states' parabolas cross 0.29 eV up, which is the classical barrier to capture without light. Any error in HSE06's gap passes into these energies. Stiff modes rule the phonons' mean energy, so the Huang–Rhys factor is a lower bound. In our tests of an earlier version of this method in GaN, emission peaks were 0.15 to 0.9 eV too low, or 4 to 26% of its gap.", "That near the conduction-band bottom, and at so high a charge, (−1/−2) and (−2/−3) may not lie in the gap at all, given the error of the correction for the cell's size.", "The size correction reaches 2.5 eV in the first supercell, so the energy at a charge of −4 is less sure. The level (−2/−3) lies inside r²SCAN's own conduction band, and would leave the gap if it moved with that edge to HSE06's. The charge −2 is stable by only 0.08 eV, which is within this method's error, so it may not be stable at all. Its structure at a charge of −3 isn't described here, and may differ by bonds that are broken or made. HSE06 often makes so wide a gap too narrow, by a few tenths of an eV or, in the widest, by over 2 eV, so levels may lie further from one edge or both than is given, and one just inside the true gap may be missed. The edges' error also passes into the formation energies of charged states, and of those with a shallow or localised carrier.", "The chemical potentials rest on energies at 0 K in r²SCAN, by our DFT code, of the elements, the host and any competing phases, each relaxed within its symmetry and searched for lower magnetic states in small cells. Those phases were picked from lists of known and predicted crystals by earlier calculations and learned potentials' estimates, so one may have been missed. Unmeasured cells that seem to be only the host with a little of the guest weren't counted.", "At a charge of −2 it has moved so far that it is really an interstitial beside a vacancy."], "on HSE06": ["Our DFT code then relaxed the perfect cell and eight of the defect's structures in HSE06, on the same lattice. The perfect cell's atoms moved by up to 0.01 Å, which gained 0.00 eV, and the defect's structures were given the same moves beforehand. The valence-band top and the gap of 2.64 eV are HSE06's by our DFT code for the crystal's own cell, whose atoms were relaxed likewise, but on a k-mesh and with its symmetry kept. That hardly changed the gap.", "At each structure's end our DFT code searched for a lower electronic state, with the net spin free. The atoms were held in that search, so it can miss a state that is lower only once they have moved. For the states that count it found none more than 0.03 eV lower.", "With r²SCAN, VASP also relaxed the states that are stable or nearly so in a larger supercell, of 96 atoms whose images lie 14.1 Å apart, and corrected them likewise. That changed their energies by 0.00 eV at +2, −0.03 eV at +1, −0.04 eV at 0, +0.05 eV at −1, +0.06 eV at −2 and +0.32 eV at −3. HSE06 wasn't run in that cell, and its energies at those charges are given the same changes. A still larger cell might move a level by up to as much again, either way. Any other charge takes the change of the nearest one that was repeated.", "As the Fermi level rises through the gap, the defect's charge goes from +2 to +1, then 0, then −1, then −3. (+2/+1) lies 0.99 eV above the valence-band top and 1.64 eV below the conduction-band bottom. (+1/0) lies 1.69 eV above the valence-band top and 0.95 eV below the conduction-band bottom. (0/−1) lies 1.82 eV above the valence-band top and 0.82 eV below the conduction-band bottom. (−1/−3) lies 2.58 eV above the valence-band top and 0.06 eV below the conduction-band bottom. It takes more than one electron at once, but there the charge −2 lies 0.02 eV higher, so near that a negative U isn't shown.", "Counting from the valence-band top, the study from r²SCAN's energies, in the same gap, has (+2/+1) at 0.82 eV; (+1/0) at 1.38 eV; (0/−1) at 1.88 eV; (−1/−2) at 2.44 eV; (−2/−3) at 2.60 eV.", "At a charge of +2, it has 4 Se at 2.04 Å, where Zn had 4 Se at 2.46 Å. At a charge of +1, with one unpaired electron and 54% of the atoms' spin on one C, it has 3 Se at 1.95 Å, where Zn had 4 Se at 2.46 Å (of which 1 Se is now 2.93 Å away), and lies 0.5 Å off the site. At a charge of 0, it has 4 Se at 2.31 Å, where Zn had 4 Se at 2.46 Å. At a charge of −1, with one unpaired electron and 64% of the atoms' spin on one C, it has 2 Se at 1.96 Å and 1 Mg at 2.24 Å, where Zn had 4 Se at 2.46 Å (of which 2 Se are now 3.15 to 3.90 Å away), and lies 1.6 Å off the site, and one Mg atom has moved 1.1 Å towards the defect's site. At a charge of −3, with one unpaired electron and 70% of the atoms' spin on one C and one Se, it has 1 Se at 1.88 Å, 1 Zn at 1.99 Å and 2 Mg at 2.13 to 2.24 Å, where Zn had 4 Se at 2.46 Å (of which 3 Se are now 3.74 to 4.22 Å away), and lies 2.4 Å off the site, and one Mg atom has moved 3.8 Å towards the defect's site.", "The defect's own relaxation in HSE06 gained 0.03 eV at +2, 0.05 eV at +1, 0.00 eV at 0, 0.02 eV at −1, 0.03 eV at −2, 0.03 eV at −3 and 0.03 eV at −4.", "At a charge of +2 the defect can capture an electron from the conduction-band bottom, which frees 1.64 eV. The atoms then move, by 5.8 amu^½ Å in mass-weighted distance, and give 0.77 eV to phonons, so the emission peaks at 0.87 eV. Of that relaxation, 0.14 eV is the correction for the cell's size, mostly for the ions' polarisation beyond it. The motion and its forces are only those within the cell. By the forces that set off that motion, the phonons' mean energy is 20 meV, and so the Huang–Rhys factor is 39. That makes the band 0.29 eV wide at half its height in the cold, and 0.48 eV at 300 K. The two states' parabolas cross 0.25 eV up, which is the classical barrier to capture without light. Any error in HSE06's gap passes into these energies. Stiff modes rule the phonons' mean energy, so the Huang–Rhys factor is a lower bound. This hybrid's light, as it's calculated here, wasn't checked against measurement.", "That near the conduction-band bottom, and at so high a charge, (−1/−3) may not lie in the gap at all, given the error of the correction for the cell's size.", "The charge 0 is stable by only 0.07 eV, which is within this method's error, so it may not be stable at all. HSE06 often makes so wide a gap too narrow, by a few tenths of an eV or, in the widest, by over 2 eV, so levels may lie further from one edge or both than is given, and one just inside the true gap may be missed.", "At a charge of −3 it has moved so far that it is really an interstitial beside a vacancy."], "on DD-RSH-CAM": ["Our DFT code then relaxed the perfect cell and eight of the defect's structures in DD-RSH-CAM, on the same lattice. The perfect cell's atoms moved by up to 0.02 Å, which gained 0.03 eV, and the defect's structures were given the same moves beforehand. The valence-band top and the gap of 3.37 eV are DD-RSH-CAM's by our DFT code for the crystal's own cell, whose atoms were relaxed likewise, but on a k-mesh and with its symmetry kept. That widened the gap by 0.01 eV. DD-RSH-CAM's share of exact exchange falls from 100% at short range to 17% at long range, which is the inverse of the crystal's electronic permittivity, and is half way between at 0.4 Å.", "At each structure's end our DFT code searched for a lower electronic state, with the net spin free. The atoms were held in that search, so it can miss a state that is lower only once they have moved. For the states that count it found none more than 0.03 eV lower.", "With r²SCAN, VASP also relaxed the states that are stable or nearly so in a larger supercell, of 96 atoms whose images lie 14.1 Å apart, and corrected them likewise. That changed their energies by 0.00 eV at +2, −0.03 eV at +1, −0.04 eV at 0, +0.05 eV at −1, +0.06 eV at −2 and +0.32 eV at −3. DD-RSH-CAM wasn't run in that cell, and its energies at those charges are given the same changes. A still larger cell might move a level by up to as much again, either way. Any other charge takes the change of the nearest one that was repeated.", "As the Fermi level rises through the gap, the defect's charge goes from +2 to +1, then 0, then −1, then −3. (+2/+1) lies 1.32 eV above the valence-band top and 2.05 eV below the conduction-band bottom. (+1/0) lies 2.06 eV above the valence-band top and 1.32 eV below the conduction-band bottom. (0/−1) lies 2.24 eV above the valence-band top and 1.13 eV below the conduction-band bottom. (−1/−3) lies 3.07 eV above the valence-band top and 0.30 eV below the conduction-band bottom. It takes more than one electron at once, but there the charge −2 lies 0.03 eV higher, so near that a negative U isn't shown.", "Counting from the valence-band top, the study from r²SCAN's energies, in HSE06's gap of 2.6 eV, has (+2/+1) at 0.82 eV; (+1/0) at 1.38 eV; (0/−1) at 1.88 eV; (−1/−2) at 2.44 eV; (−2/−3) at 2.60 eV. That puts (+2/+1) 1.82 eV, (+1/0) 1.26 eV, (0/−1) 0.76 eV, (−1/−2) 0.20 eV and (−2/−3) 0.04 eV below HSE06's conduction-band bottom.", "At a charge of +2, it has 4 Se at 2.01 Å, where Zn had 4 Se at 2.47 Å. At a charge of +1, with one unpaired electron and 55% of the atoms' spin on one C, it has 3 Se at 1.94 Å, where Zn had 4 Se at 2.47 Å (of which 1 Se is now 2.88 Å away), and lies 0.5 Å off the site. At a charge of 0, it has 4 Se at 2.29 Å, where Zn had 4 Se at 2.47 Å. At a charge of −1, with one unpaired electron and 66% of the atoms' spin on one C, it has 2 Se at 1.96 Å and 1 Mg at 2.24 Å, where Zn had 4 Se at 2.47 Å (of which 2 Se are now 3.12 to 3.87 Å away), and lies 1.6 Å off the site, and one Mg atom has moved 1.1 Å towards the defect's site. At a charge of −3, with one unpaired electron and 71% of the atoms' spin on one C and one Se, it has 1 Se at 1.88 Å, 1 Zn at 2.00 Å and 2 Mg at 2.12 to 2.24 Å, where Zn had 4 Se at 2.47 Å (of which 3 Se are now 3.71 to 4.19 Å away), and lies 2.4 Å off the site, and one Mg atom has moved 3.8 Å towards the defect's site.", "The defect's own relaxation in DD-RSH-CAM gained 0.06 eV at +2, 0.06 eV at +1, 0.01 eV at 0, 0.03 eV at −1, 0.05 eV at −2, 0.04 eV at −3 and 0.04 eV at −4.", "At a charge of +2 the defect can capture an electron from the conduction-band bottom, which frees 2.05 eV. The atoms then move, by 5.7 amu^½ Å in mass-weighted distance, and give 0.83 eV to phonons, so the emission peaks at 1.22 eV. Of that relaxation, 0.14 eV is the correction for the cell's size, mostly for the ions' polarisation beyond it. The motion and its forces are only those within the cell. By the forces that set off that motion, the phonons' mean energy is 21 meV, and so the Huang–Rhys factor is 39. That makes the band 0.31 eV wide at half its height in the cold, and 0.50 eV at 300 K. The two states' parabolas cross 0.44 eV up, which is the classical barrier to capture without light. Any error in DD-RSH-CAM's gap passes into these energies. Stiff modes rule the phonons' mean energy, so the Huang–Rhys factor is a lower bound. This hybrid's light, as it's calculated here, wasn't checked against measurement.", "The charge 0 is stable by only 0.09 eV, which is within this method's error, so it may not be stable at all.", "At a charge of −3 it has moved so far that it is really an interstitial beside a vacancy."]}, "run_times": ["HSE06 single point, with a search for lower states, in our DFT code, 2 runs (48 atoms): 288 to 548 s each on 8 vCPUs (AMD EPYC, Intel Xeon).", "HSE06 relaxation, with a search for lower states, in our DFT code, 10 runs (48 atoms): 317 to 1,213 s each on 8 vCPUs (AMD EPYC, Intel Xeon).", "HSE06 band edges of the host in our DFT code, 2 runs (8 atoms): 11 s each on 16 vCPUs (AMD EPYC).", "HSE06 relaxation of the host's own cell in our DFT code (8 atoms): 14 s on 8 vCPUs (AMD EPYC).", "DD-RSH-CAM single point, with a search for lower states, in our DFT code, 2 runs (48 atoms): 387 to 411 s each on 8 vCPUs (AMD EPYC).", "DD-RSH-CAM relaxation, with a search for lower states, in our DFT code, 9 runs (48 atoms): 260 to 1,282 s each on 8 vCPUs (AMD EPYC, Intel Xeon).", "DD-RSH-CAM band edges of the host in our DFT code, 2 runs (8 atoms): 29 to 48 s each on 16 vCPUs (Intel Xeon).", "DD-RSH-CAM relaxation of the host's own cell in our DFT code (8 atoms): 32 s on 8 vCPUs (Intel Xeon).", "HSE06 single point of a reference in our DFT code, 2 runs (2 to 4 atoms): 16 to 23 s each on 8 vCPUs (AMD EPYC).", "r²SCAN single point, with a search for lower states, in our DFT code, 7 runs (48 atoms): 52 to 153 s each on 8 vCPUs (AMD EPYC, Intel Xeon).", "r²SCAN single point of a reference in our DFT code, 2 runs (2 to 4 atoms): 4 to 5 s each on 8 vCPUs (AMD EPYC).", "G₀W₀ of the host in our DFT code (8 atoms): 21 s on 16 vCPUs (Intel Xeon).", "G₀W₀ of a doped supercell in our DFT code, 2 runs (48 atoms): 154 to 156 s each on 16 vCPUs (AMD EPYC)."]}